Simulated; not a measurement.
{"series": "Ti(N(CH3)2)3(Cp)* + H* → Ti(N(CH3)2)3* + CpH* (CpH is cyclopentadiene, C5H6) (Cp is cyclopentadienyl, C5H5), on the clean faces of conductors", "what_changes": "the face", "about": "These values are gathered from the members' own records, and the series may have further members that aren't given here. A pair of members is compared in the methods that have both. The methods disagree on it if two put it in opposite orders, each by more than any stated margin, and it's otherwise too close to tell if one is within that margin. Signs are counted likewise. A percentage is null where the mean size is within the margin. Agreement between methods doesn't show that they're right.", "quantities": [{"quantity": "the reaction's energy, in eV", "methods_and_checks": ["Plane-wave PAW DFT. rev-vdW-DF2 made the structures and vibrations, from starts that learned potentials proposed, and r²SCAN+rVV10, optB88-vdW and RPBE are single points on those structures. optB88-vdW is close kin to rev-vdW-DF2, so their agreement shows little, and RPBE has no dispersion, so it binds large fragments too weakly. A star marks what is adsorbed. Each fragment is alone in its cell on a clean face, where a film that grows is crowded and rough. Energies are electronic, with no zero-point energy unless they say so. Against 9 binding energies of H, O and small molecules on Ru, Rh and Ir, derived from measurements, the mean absolute error was 0.33 eV (29% of the mean size) in rev-vdW-DF2, 0.49 (43%) in r²SCAN+rVV10, 0.33 (29%) in optB88-vdW and 0.29 (25%) in RPBE. In rev-vdW-DF2, all of them were too strong. RPBE's error is mostly that of NH₃ and two alkanes, which it binds too weakly or not at all. In rev-vdW-DF2, 7 differences between them of over 0.2 eV (0.61 on average) were 25% off, and 100% had the right sign. So rev-vdW-DF2 missed our pass mark (0.2 eV and 25%, with differences under 50% off and 85% right in sign). Trends between faces are barely tested. No measured case had a halogen, a precursor or a large ligand, or was on Mo or a compound. In all 26 whole reactions that were checked against tabulated enthalpies (of metal halides, carbonyls and RuO₄), all four methods put the way from the gaseous precursor to the film too far uphill, by a mean 1.6 to 1.9 eV a molecule (47% to 57% of the mean size). Their spread doesn't show this error, and how it's shared among the steps is unknown."], "members": [{"member": "Al₃Ti(110)", "note": "Ti(N(CH3)2)3(Cp)* is taken as it lands from the gas, with no full bond from its Ti to the slab. A form with one may be much lower, and may be the one in which it lands on another face.", "rev-vdW-DF2": -0.77, "r²SCAN+rVV10": -0.78, "optB88-vdW": -0.71, "RPBE": -0.62}, {"member": "C49-TiSi₂(021)", "note": "Ti(N(CH3)2)3(Cp)* is taken as it lands from the gas, with no full bond from its Ti to the slab. A form with one may be much lower, and may be the one in which it lands on another face.", "rev-vdW-DF2": -0.71, "r²SCAN+rVV10": -0.81, "optB88-vdW": -0.55, "RPBE": -0.11}, {"member": "C54-TiSi₂(111)", "note": "Ti(N(CH3)2)3(Cp)* is taken as it lands from the gas, with no full bond from its Ti to the slab. A form with one may be much lower, and may be the one in which it lands on another face.", "rev-vdW-DF2": -0.08, "r²SCAN+rVV10": -0.02, "optB88-vdW": -0.04, "RPBE": 0.12}, {"member": "C54-TiSi₂(131)", "note": "Ti(N(CH3)2)3(Cp)* is taken as it lands from the gas, with no full bond from its Ti to the slab. A form with one may be much lower, and may be the one in which it lands on another face. Ti(N(CH3)2)3(Cp)* has a ring that lies on the slab, and holds its Ti by only one carbon, so it's well on the way to splitting.", "rev-vdW-DF2": -1.91, "r²SCAN+rVV10": -2.06, "optB88-vdW": -1.84, "RPBE": -1.76}, {"member": "TiN(100)", "note": "Ti(N(CH3)2)3(Cp)* is taken as it lands from the gas, with no full bond from its Ti to the slab. A form with one may be much lower, and may be the one in which it lands on another face.", "rev-vdW-DF2": -0.95, "r²SCAN+rVV10": -0.42, "optB88-vdW": -0.82, "RPBE": -1.26}, {"member": "TiSi(210)", "note": "Ti(N(CH3)2)3(Cp)* is taken as it lands from the gas, with no full bond from its Ti to the slab. A form with one may be much lower, and may be the one in which it lands on another face.", "rev-vdW-DF2": -0.97, "r²SCAN+rVV10": -0.92, "optB88-vdW": -0.83, "RPBE": -0.1}, {"member": "γ-TiAl(110)", "note": "Ti(N(CH3)2)3(Cp)* is taken as it lands from the gas, with no full bond from its Ti to the slab. A form with one may be much lower, and may be the one in which it lands on another face.", "rev-vdW-DF2": -0.38, "r²SCAN+rVV10": -0.37, "optB88-vdW": -0.32, "RPBE": -0.24}]}, {"quantity": "the barrier, as the rise from the reactants to the highest of them, the top and the products, in eV"}]}